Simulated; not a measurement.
{"formula": "Au2GaBr6", "space_group": "C2/c", "property": "electric field gradients and quadrupole couplings", "method": {"name": "r²SCAN+rVV10", "program": "dft", "known_error": "These runs use's own PAW data, which differ from the ground state's."}, "notes": ["The gradients are for atoms at rest. Vzz is the tensor's principal value of largest size. A coupling is the size of eQVzz/h, for the isotope's tabulated quadrupole moment Q (Stone, IAEA, INDC(NDS)-0833, 2021). A site's number counts its element's sites in the structure's order.", "Spin–orbit coupling is left out, which can move the gradients at and beside Au. In our tests it moved some heavy elements' by next to nothing, and Bi's in Bi₂Se₃ by over half."], "caution": "Some of these results are doubtful; see the notes after them.", "values": {"sites": {"Au": {"Vzz_1e21_V_per_m2": -18.9, "asymmetry": 0.25, "Vzz_axis": "along c (towards a neighbouring Br)", "isotope": "197Au", "quadrupole_coupling_size_MHz": 250, "highest_NQR_line_MHz": 127}, "Ga": {"Vzz_1e21_V_per_m2": -6.41, "asymmetry": 0.97, "isotope": "69Ga", "quadrupole_coupling_size_MHz": 26.5, "highest_NQR_line_MHz": 15.2}, "Br1": {"Vzz_1e21_V_per_m2": -35.6, "asymmetry": 0.88, "isotope": "79Br", "quadrupole_coupling_size_MHz": 266, "highest_NQR_line_MHz": 149}, "Br2": {"Vzz_1e21_V_per_m2": -41.5, "asymmetry": 0.07, "isotope": "79Br", "quadrupole_coupling_size_MHz": 310, "highest_NQR_line_MHz": 155}, "Br3": {"Vzz_1e21_V_per_m2": 44.4, "asymmetry": 0.09, "isotope": "79Br", "quadrupole_coupling_size_MHz": 331, "highest_NQR_line_MHz": 166}}}, "structure": {"cell": {"a": 14.722, "b": 11.54, "c": 10.008, "beta": 130.72}, "sites": [["Au", "8f", 0.1187, 0.2552, 0.4975], ["Ga", "4e", 0, 0.8727, 0.25], ["Br", "8f", 0.1211, 0.2684, 0.7481], ["Br", "8f", 0.1297, 0.2694, 0.262], ["Br", "8f", 0.1313, 0.0233, 1.0045]], "relaxed_in": "r²SCAN+rVV10", "starting_structure": "a calculated one from the Alexandria database"}, "ground_state": {"method": "r²SCAN+rVV10", "program": "dft", "energy_above_hull_meV_per_atom": 93, "magnetic_order": "none"}, "notes_on_the_results": {"notes": ["By Löwdin's projections in the DFT code, Au's d orbitals hold 9.67 electrons, and dxy + dx²−y² − (dxz + dyz)/2 − dz² is +0.18, with z along the axis of Vzz. These counts move charge from anions to cations, so they compare only between sites with like neighbours, and to about 0.03 electron. A positive imbalance makes Vzz more positive, but uneven p orbitals, which aren't counted, often outweigh it.", "The gradient at Au is less sure than the known error says. Those of linear gold(I) were 11 to 38% too small, and those of square-planar gold(III) up to 1.9 mm/s off, most of all where the measured one is near zero.", "At Ga, Br1, Br2 and Br3, a coarser mesh of k-points may change the gradient by up to a quarter, or by 0.04 × 10²¹ V/m² where it is small.", "Where the asymmetry is near 1, Vzz's sign and axis say little.", "The remaining notes are on the crystal's structure and ground state.", "In our runs, under 1% of the halogen-rich crystals that began from a measured structure were metals without moments. So the real crystal may distort, split its valences or take moments, and have a gap, though HSE06 seldom opened one in such a metal's own structure."]}, "run_times": {"this_property": ["r²SCAN+rVV10 single point with electric field gradients (18 atoms, 7×7×7 k-mesh): 28 s on 16 vCPUs (Intel Xeon).", "r²SCAN+rVV10 single point with electric field gradients on a coarser k-mesh as a check (18 atoms, 144 k-points): 2.0 min on 4 vCPUs (Intel Xeon).", "r²SCAN+rVV10 single point (18 atoms, 144 k-points): 69 s on 16 vCPUs (Intel Xeon).", "Together these used 34 vCPU-minutes."]}}